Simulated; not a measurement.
{"fragment": "I", "formula": "I", "covered_by": "CH2CHCH2*, 7 in the cell, or 6.3 a nm²", "face": "CoSi₂(111)", "about": "Part of a network of reactions for the thermal atomic layer deposition of CoSi2 on itself. The slab was cut from the crystal at rev-vdW-DF2's lattice (a = 5.349 Å), and is 10.7 Å thick, with its lowest 50% of atoms held and Si outermost. In rev-vdW-DF2 it had the lowest surface energy of 18 endings of 9 low-index faces that aren't polar, each in its smallest cell, at chemical potentials midway between those of the film's equilibria with its two neighbouring solids. In rev-vdW-DF2's tests of this slab with Cl, CO and an adatom, a finer k-mesh than the energies' moved an energy of adsorption by up to 0.02 eV (1.6%), a wider cell (where the site was the same) by 0.01 eV (1.2%), and more held layers by 0.09 eV (7.5%), where the percentages are of those energies' mean size.", "method": "Plane-wave PAW DFT in our DFT code. rev-vdW-DF2 made the structures and vibrations, from starts that learned potentials proposed, and r²SCAN+rVV10, optB88-vdW and RPBE are single points on those structures. optB88-vdW is close kin to rev-vdW-DF2, so their agreement shows little. RPBE has no dispersion, so it binds large fragments too weakly, to the slab and to each other. A star marks what is adsorbed. Energies are electronic, with no zero-point energy unless they say so. PET-MAD ran with D3 dispersion. The slab is Co36Si72, with its lowest 54 atoms held, in a cell of 1.12 nm² by 30 Å, with a dipole correction. Its k-mesh is 2×2 shifted for structures and 3×3 shifted for energies, which are extrapolated from a Gaussian smearing of 0.2 eV. Each energy had a search for lower electronic states. rev-vdW-DF2's also tested for a magnet, and the other methods have spin only where it found one. In a bond or a structure the slab's atoms are marked (s) and the layer's (l), and z is from the slab's highest atom under the layer alone. Atoms count as bonded within 1.22 times the sum of their covalent radii plus 0.1 Å, and hollows of different stacking aren't told apart. Wavenumbers are with the slab held still, so by the reduced mass the stretch of a bond to one of its atoms is too low, by up to about half where that atom is much the lighter. The layer is held still too, so the stretch of a heavy atom's bond to one of its light atoms can be several times too low. The layer's copies are spectators, and whatever the equation names is added to them. Every structure has that same count, which stay whole on the slab but are arranged anew, and its energy is taken against the layer alone, as its own search arranged it, which needn't be the lowest way. What is added can squeeze the spectators into the rest of a small cell, which can cost more than on a wide face at this coverage. Only a metal atom that is added, bare or in a complex, may bond to spectators, and not if one of its ligands is their like. Any other bond to one counts as another species, and so as another step. Whether such a layer would form, or last at a process's temperature, isn't tested here.", "the_layer_alone_in_rev-vdW-DF2": {"copies_by_their_bonds": {"C to 1 Si": 5, "C to 1 Co; C to 1 Si (×2)": 2}, "it_rebuilds_the_face": "It moves atoms of the slab by up to about 0.9 Å."}, "known_errors": ["Against 9 binding energies of H, O and small molecules on Ru, Rh and Ir, derived from measurements, the mean absolute error was 0.33 eV (29% of the mean size) in rev-vdW-DF2, 0.49 (43%) in r²SCAN+rVV10, 0.33 (29%) in optB88-vdW and 0.29 (25%) in RPBE. In rev-vdW-DF2, all of them were too strong. RPBE's error is mostly that of NH₃ and two alkanes, which it binds too weakly or not at all. In rev-vdW-DF2, 7 differences between them of over 0.2 eV (0.61 on average) were 25% off, and 100% had the right sign. So rev-vdW-DF2 missed our pass mark (0.2 eV and 25%, with differences under 50% off and 85% right in sign). Trends between faces are barely tested. No measured case had a halogen, a precursor or a large ligand, or was on Mo or a compound.", "That check is of clean faces. Among spectators only two values were checked, water's binding among O on Ru and CO's barrier to burning among O on Rh (with 0.44 of a layer, against the measured 0.5), and the mean absolute error was 0.18 eV (20% of the mean size) in rev-vdW-DF2, 0.33 (37%) in r²SCAN+rVV10, 0.18 (21%) in optB88-vdW and 0.27 (30%) in RPBE. These are too few for a pass.", "A lower arrangement may exist. A fragment that is no step's reactant has seldom had such a start.", "Of 161 random states and tops on covered faces, a search twice as long from another seed found one lower by over 0.1 eV for 29 (18%), by 1.12 eV at most, and only a higher one for 25. It found one for 1 of the 2 that had none.", "In 14 random cases with no spin in the narrower cells, VASP's r²SCAN+rVV10 gave the saddles' heights over their two ends within 0.008 eV of this program's on average (1.0% of their mean size), and 0.04 eV at worst."], "search": "The learned potential PET-MAD relaxed 121 starts, and then 64 changes to the lowest. Some were set aside, as it bonded to a spectator (21 starts); a spectator broke up (19 starts); two spectators came within bonding distance (16 starts); a spectator rose out of contact with the slab (3 starts); one of the slab's atoms left its site (1 start). Another learned potential relaxed the lowest again. DFT relaxed 5 of the proposed structures.", "reaction": "I(g) → I*", "its_energy_eV": {"covered": {"rev-vdW-DF2": -1.67, "r²SCAN+rVV10": -1.63, "optB88-vdW": -1.8, "RPBE": -1.06, "range": "0.74 eV, 48% of their mean size (0.17 eV without RPBE)", "signs": "agree"}, "clean": {"rev-vdW-DF2": -2.52, "r²SCAN+rVV10": -2.64, "optB88-vdW": -2.46, "RPBE": -1.97}}, "rise_from_the_clean_face_eV": {"rev-vdW-DF2": 0.85, "r²SCAN+rVV10": 1.01, "optB88-vdW": 0.66, "RPBE": 0.91, "range": "0.35 eV, 41% of their mean size (0.35 eV without RPBE)", "signs": "agree"}, "in_rev-vdW-DF2": {"bonded": "I to 1 Si", "bonded_on_the_clean_face": "I to 1 Co and 1 Si", "bonds_to_the_slab_Å": {"I1–Si(s)": [2.56]}, "bader_charge_e": -0.41, "work_function_eV": {"the_layer_alone": 4.17, "with_it": 4.47}, "to_the_nearest_spectators_Å": ["I1–H(l) 2.58", "I1–H(l) 2.59", "I1–H(l) 2.77"], "structure_Å": "I1 0.00 0.00 2.42; Si(s) -0.12 -0.08 -0.13; H(l) -1.78 1.79 1.90; H(l) -1.23 -2.21 1.90; H(l) 0.85 2.61 2.08"}, "notes_on_the_results": {"doubts": ["I*, with the layer, moves an atom of the slab by about 0.95 Å, so it doesn't simply lie on the face as that was cut."]}, "run_times": ["a search for a fragment's layers with the learned potential PET-MAD (196 atoms): 9,457 s on 16 vCPUs (AMD EPYC).", "anneals by molecular dynamics, and relaxations with a learned potential, and not DFT (164 atoms): 122 s on one shared H100.", "relaxations with a learned potential, and not DFT, 2 runs (164 to 165 atoms): 2 to 3 s each on one shared H100.", "rev-vdW-DF2 relaxation of a slab in our DFT code, 10 runs (164 to 165 atoms): 166 to 536 s each on 16 vCPUs (AMD EPYC, Intel Xeon).", "rev-vdW-DF2 single point on a slab in our DFT code, with a search for lower electronic states, 3 runs (164 to 165 atoms): 62 to 554 s each on 16 vCPUs (AMD EPYC).", "a search for a fragment's poses with the learned potential PET-MAD (109 atoms): 107 s on 16 vCPUs (AMD EPYC).", "a search for a fragment's poses among spectators with the learned potential PET-MAD (165 atoms): 2,291 s on 16 vCPUs (AMD EPYC).", "r²SCAN+rVV10 single point on a slab in our DFT code, with a search for lower electronic states, 2 runs (164 to 165 atoms): 283 to 289 s each on 16 vCPUs (AMD EPYC).", "optB88-vdW single point on a slab in our DFT code, with a search for lower electronic states, 2 runs (164 to 165 atoms): 96 to 127 s each on 16 vCPUs (AMD EPYC, Intel Xeon).", "RPBE single point on a slab in our DFT code, with a search for lower electronic states, 2 runs (164 to 165 atoms): 57 to 72 s each on 16 vCPUs (AMD EPYC).", "rev-vdW-DF2 force constants of an adsorbate by finite differences in our DFT code (165 atoms): 125 s on 16 vCPUs (AMD EPYC)."]}